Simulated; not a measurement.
{"formula": "Fr2Na2IrO4", "space_group": "C2/m", "property": "refractive index and optical absorption", "method": {"name": "r²SCAN by independent particles, moved to HSE06's gap, without excitons, local fields, phonons or spin–orbit coupling", "program": "dft", "known_error": "We have no test on magnets, and in our tests on 54 other crystals with direct gaps over 1.2 eV, it missed the refractive index measured below the gap by 3% on average."}, "notes": ["Spin–orbit coupling, which is left out, may change the gap and this spectrum.", "The onsets share the error of HSE06's gap. In our one test on a magnet of a 4d or 5d metal HSE06's gap was about 2 eV wider than the measured one, and in 44 magnetic insulators of 3d metals it missed by 0.7 eV on average.", "The remaining notes are on the crystal's structure and ground state.", "Nearly all the compounds of Fr from which the hull is built are copies of like elements' compounds, so a missing competing phase is likelier than usual.", "With spin–orbit coupling a gap in r²SCAN is usually too narrow, so it needn't be nearer the real one than the gap without.", "The magnetic orders were compared without spin–orbit coupling, which is strong on Ir, and can change which is lowest.", "r²SCAN can choose the wrong magnetic order, or give one to a crystal that really has none."], "caution": "Some of these results are doubtful; see the notes after them.", "structure": {"cell": {"a": 12.135, "b": 5.985, "c": 9.748, "beta": 104.57}, "sites": [["Fr", "4i", 0.1634, 0, 0.3623], ["Fr", "4i", 0.1717, 0, 0.7448], ["Na", "4i", 0.2842, 0, 0.0757], ["Na", "4i", 0.476, 0, 0.8443], ["Ir", "2a", 0, 0, 0], ["Ir", "2d", 0, 0.5, 0.5], ["O", "4i", 0.3781, 0, 0.592], ["O", "4i", 0.3961, 0, 0.3142], ["O", "8j", 0.1151, 0.227, 0.0256]], "relaxed_in": "r²SCAN", "starting_structure": "a guess, made by putting other elements into another crystal's structure, with its cell estimated from like compounds, by learned potentials and a fit to DFT's volumes"}, "values": {"refractive_index_at_long_wavelengths": 2.01, "electronic_permittivity": 4.04, "refractive_index_at_589_nm": 2.15, "refractive_index_at_589_nm_by_polarisation": {"at 33° from c": 2.06, "at 35° from b": 2.15, "at 10° from a": 2.22}, "birefringence_at_long_wavelengths": 0.128, "birefringence_at_589_nm": 0.162, "abbe_number": null, "onset_of_direct_absorption_at_1_per_μm_eV": 2.17, "onset_above_band_gap_eV": 0.05, "onset_of_direct_absorption_at_10_per_μm_eV": 2.96, "direct_absorption_at_589_nm_per_μm": 0, "efficiency_of_an_ideal_solar_cell_0.5_μm_thick_by_direct_absorption_percent": 10.9}, "ground_state": {"method": "r²SCAN", "program": "dft", "energy_above_hull_meV_per_atom": 6, "magnetic_order": "antiferromagnetic"}, "notes_on_the_results": {"notes": ["Every transition is moved up by 1.30 eV, which makes the least direct gap 2.12 eV, as in HSE06. That is also its band gap.", "The transition across r²SCAN's least direct gap is forbidden or nearly so: its Kane energy 2|p|²/m is under 0.01 eV. The first transition at that point whose mean Kane energy is 1 eV or more lies 1.99 eV higher.", "Some polarisation reaches 1 per μm at 2.16 eV, and each has done so by 2.94 eV. But they don't all reach it at once until 3.74 eV.", "Up to 9 eV, the mean ε₂, smoothed by 0.1 eV, has peaks of 1.2 at 3.0 eV, 5.3 at 4.1 eV and 4.7 at 4.9 eV.", "The mean index rises by 0.1296 from 656 to 486 nm, for an Abbe number of 8.9, which doesn't count, since the crystal absorbs at or near those wavelengths.", "Sunlight (AM1.5G) offers 12.1 mA/cm² above the band gap of 2.12 eV, of which a film 500 nm thick on a mirror, with no reflection at its front, absorbs 6.6. With only the radiative loss of a perfect absorber with that gap, a film's efficiency would be 10.9%. That is as uncertain as the absorption near the edge.", "The shift exceeds the gap that it corrects, so the strength of the absorption near the edge is uncertain. Where that absorption is strong, the index is uncertain too, even at long wavelengths. In a magnet one shift for all transitions is crude, and those within an ion's own shell, which colour many such crystals, are missing. If p, d or f levels of Ir form a band edge, spin–orbit coupling mixes them, which can brighten a weak or forbidden transition, though not one that parity forbids, and can shrink the spread between polarisations.", "The remaining notes are on the crystal's structure and ground state.", "The ground state's band edges weren't searched for again with spin–orbit coupling, so its gap with that may be too wide.", "Without a U, the gap in r²SCAN of a compound with moments on an open d shell can be several times too narrow."]}, "run_times": {"this_property": ["HSE06 single point with band energies (36 atoms, 8 k-points, bands at 3 k-points, spin-polarised): 87 s on 32 vCPUs (Intel Xeon).", "r²SCAN single point with independent-particle optics, 2 runs (36 atoms, 64 k-points, spin-polarised): 3.7 min (1 k-point for the optics, 70 empty bands) and 1.9 h (153 empty bands, k·p interpolation between the k-points) on 16 vCPUs (Intel Xeon).", "Together these used 33 vCPU-hours."]}}